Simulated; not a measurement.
{"film": "amorphous Ga–Zn oxide (Ga:Zn = 5:1)", "defect": "one added H", "method": "Plane-wave PAW DFT in VASP 6.6.1, with the potentials In_d, Ga_d_GW, Zn, O and H, at 450 eV, in a periodic amorphous cell of about 72 metal atoms, made self-consistent at the one k-point (¼, ¼, ¼). Each run begins with a rough one in PBEsol, which in a charged cell gives a BRMIX warning, as it starts from neutral atoms. Every run is a single point at a structure that r²SCAN relaxed in our DFT code, in a cell that a learned potential had quenched. A defect's structure is a minimum from a search about one site. It needn't be the lowest there, nor its charge the stable one. The cell has one defect for about 100 O, and a uniform background cancels any charge. Its O are matched to the perfect film's by the least movement, which also names any vacant site, and a distance from the defect is from the nearest of that site and its H. The O K edge is the absorption of X-rays by one O's 1s electron, in the dipole approximation, as the mean of three polarisations. The cell is made self-consistent, without spin, with a whole 1s electron or half of one taken from that O and from the cell, in the meta-GGA r²SCAN or LAK. With that density held, the empty levels are found at four special k-points. A line's energy is its level, plus the cost in total energy of the whole hole in the same functional, plus one constant for each method, which puts crystalline ZnO's highest peak at 537.6 eV, the median of seven published spectra, which span 1.1 eV. Lines are Gaussians, 1 eV wide at half height, and there are no vibrations or excitations of a second electron. Everything is for 528 to 548 eV. The edge is where the cross-section first reaches 0.25 Mb, the mean energy is weighted by it, and a peak is a maximum that stands out by 3% of the highest. An initial-state shift is the depth of r²SCAN's 1s level with no hole, less the mean in the perfect cell. For that, the levels of the half of the atoms that lie furthest from the defect are aligned with the perfect cell's. The O is the hydroxyl's, or at a vacancy the one within 4 Å whose level the vacancy changes most, up or down. It's compared with the O at the same site of the perfect film. A film's spectrum would be the mean over all its O. The initial-state shifts aren't corrected for the charged defect's periodic images or background. In, Ga and Zn count as bonded to O within 2.65, 2.35 and 2.5 Å, and to H within 2.45, 2.2 and 2.25, and H to O within 1.3.", "film's_making": "The film is modelled by 8 cubic, periodic and stoichiometric cells of 174 atoms, with no surface and no hydrogen of their own. A learned potential cooled each from a melt, at 10 K/ps from 1,900 to 700 K, at no pressure. r²SCAN relaxed the cells to zero pressure, though a cube keeps a shear stress of about 1 GPa, and aged them: it put a vacancy (neutral, and +2) or a proton at each O, or a hydride beside each metal atom, relaxed, undid that and relaxed again, and kept any form that was over 0.04 eV lower with no O–O or metal–metal bond. A wider search can still find lower ones. A sputtered or ALD film isn't made so, and its structure may differ.", "known_errors": "At three sites in r²SCAN with a whole hole, a 3×3×3 mesh in place of the four k-points changed the cross-section by 1% on average, and moved the edge and peaks by at most 0.1 eV, though a faint peak can come or go. No larger cell was tried, and no second code has repeated a spectrum.", "lab_check": "Six measured peaks of crystalline β-Ga₂O₃, In₂O₃ and Mg(OH)₂ were compared with our nearest ones. On the scale that we had fixed beforehand, from the highest peaks of ZnO and MgO, r²SCAN's with a whole hole were 1.0 eV off on average, or 30% of the peaks' spacing, which misses our bar of 15%. That matched different peaks of MgO, so after seeing the spectra we set the scale here on ZnO alone. On it the miss is 0.5 eV (15%) with a whole hole in either functional, which is no fresh test. Half a hole does as well on the oxides, but gives no separate first peak in the hydroxide. The heights weren't checked, and we found no measured spectrum of a film like these or of a defect.", "series": "O K edges: added H atoms in amorphous Ga–Zn oxide (Ga:Zn = 5:1)", "cell": {"name": "cell 2, site 115", "atoms_with_no_defect": "Ga60 Zn12 O102", "side_Å": 12.89, "film's_density_g/cm³": 5.2}, "charge": "+1", "hydrogen_is": "a hydroxyl", "atoms_within_4_Å_of_the_defect_or_described_below,_by_their_numbers_in_this_cell,_xyz_in_Å": "H 174: 0.00 0.00 0.00; O 101: -0.96 -0.09 -0.17; O 162: 1.89 0.06 0.15; Ga 21: -1.76 -0.15 1.46; O 156: -0.19 -0.96 2.10; O 106: 0.24 0.33 -2.28; Ga 19: -1.31 1.31 -1.51; Ga 48: 1.72 1.36 -1.13; Ga 58: 0.38 -2.29 0.93; O 115: 0.29 2.43 -0.70; O 127: 0.58 -2.51 -0.89; Ga 13: 0.39 -1.62 -2.60; O 83: 0.72 2.37 2.24; O 164: -2.59 2.12 -0.32; Zn 62: 2.38 1.53 1.83; Ga 7: 3.16 -1.05 0.87; O 135: -2.12 1.27 2.52; O 152: -2.89 -1.62 1.24; O 80: 2.11 -2.49 1.47; Ga 40: 0.28 3.50 0.79; O 147: -2.92 0.18 -2.11", "O": "atom 101", "is": "a hydroxyl's O", "neighbours_(and_how_many_O_each_metal_has)": "Ga at 1.82 Å (4 O), Ga at 1.97 Å (6 O); H at 0.979 Å", "from_the_defect_Å": 0.98, "in_the_perfect_film": "Ga at 1.91 Å (4 O), Ga at 1.93 Å (5 O), Ga at 1.99 Å (5 O)", "moved_from_there_Å": 0.7, "initial-state_shift_in_r²SCAN_eV": 0.57, "of_which_the_change_from_the_perfect_film_eV": 1.0, "absorption_in_the_perfect_film": {"cross-section_in_Mb_at_every_0.5_eV_from_528_eV": {"r²SCAN, whole hole": "0.00 0.00 0.00 0.00 0.00 0.00 0.01 0.03 0.14 0.38 0.75 1.14 1.29 1.04 0.74 0.57 0.49 0.48 0.54 0.57 0.54 0.50 0.51 0.53 0.61 0.73 0.84 0.83 0.74 0.67 0.57 0.46 0.41 0.40 0.42 0.44 0.46 0.48 0.47 0.47 0.46", "r²SCAN, half a hole": "0.00 0.00 0.00 0.00 0.00 0.01 0.03 0.07 0.17 0.32 0.55 0.92 1.23 1.21 1.00 0.79 0.66 0.60 0.61 0.62 0.59 0.59 0.55 0.56 0.65 0.78 0.90 0.91 0.87 0.84 0.72 0.60 0.54 0.53 0.53 0.55 0.58 0.57 0.58 0.58 0.53", "LAK, whole hole": "0.00 0.00 0.00 0.00 0.00 0.00 0.01 0.05 0.17 0.42 0.77 1.13 1.22 0.96 0.69 0.54 0.48 0.47 0.51 0.54 0.51 0.48 0.49 0.51 0.57 0.67 0.78 0.80 0.73 0.66 0.57 0.46 0.40 0.39 0.41 0.43 0.45 0.47 0.47 0.47 0.45"}, "peaks_in_eV_(and_Mb)": {"r²SCAN, whole hole": "533.9 (1.30), 537.5 (0.57), 541.2 (0.85)", "r²SCAN, half a hole": "534.2 (1.26), 541.2 (0.92), 547.3 (0.58)", "LAK, whole hole": "533.8 (1.24), 537.4 (0.54), 541.3 (0.81)"}, "edge_eV": {"r²SCAN, whole hole": 532.27, "r²SCAN, half a hole": 532.3, "LAK, whole hole": 532.19}, "mean_energy_eV": {"r²SCAN, whole hole": 539.26, "r²SCAN, half a hole": 539.59, "LAK, whole hole": 539.26}}, "absorption_with_the_defect": {"cross-section_in_Mb_at_every_0.5_eV_from_528_eV": {"r²SCAN, whole hole": "0.00 0.00 0.00 0.00 0.00 0.00 0.00 0.00 0.00 0.01 0.03 0.09 0.20 0.41 0.64 0.81 0.96 1.05 1.23 1.43 1.32 1.14 0.98 0.80 0.66 0.54 0.48 0.53 0.59 0.65 0.68 0.66 0.60 0.55 0.54 0.53 0.49 0.46 0.50 0.50 0.43", "r²SCAN, half a hole": "0.00 0.00 0.00 0.00 0.00 0.00 0.00 0.00 0.00 0.01 0.04 0.08 0.16 0.31 0.47 0.59 0.62 0.62 0.72 0.90 0.98 1.18 1.40 1.35 1.15 0.89 0.74 0.68 0.68 0.72 0.83 0.90 0.83 0.74 0.71 0.66 0.58 0.60 0.63 0.59 0.52", "LAK, whole hole": "0.00 0.00 0.00 0.00 0.00 0.00 0.00 0.00 0.00 0.01 0.03 0.09 0.19 0.39 0.61 0.79 0.96 1.09 1.26 1.42 1.27 1.06 0.95 0.78 0.64 0.53 0.46 0.49 0.54 0.61 0.66 0.66 0.61 0.56 0.54 0.53 0.51 0.46 0.49 0.50 0.43"}, "peaks_in_eV_(and_Mb)": {"r²SCAN, whole hole": "537.5 (1.43), 543.1 (0.68), 547.2 (0.51)", "r²SCAN, half a hole": "539.1 (1.41), 543.4 (0.90), 547.0 (0.63)", "LAK, whole hole": "537.5 (1.43), 543.3 (0.66)"}, "edge_eV": {"r²SCAN, whole hole": 534.14, "r²SCAN, half a hole": 534.3, "LAK, whole hole": 534.17}, "mean_energy_eV": {"r²SCAN, whole hole": 540.13, "r²SCAN, half a hole": 540.92, "LAK, whole hole": 540.14}}, "change_from_the_perfect_film_eV": {"edge": {"r²SCAN, whole hole": 1.87, "r²SCAN, half a hole": 2.0, "LAK, whole hole": 1.98}, "mean energy": {"r²SCAN, whole hole": 0.86, "r²SCAN, half a hole": 1.33, "LAK, whole hole": 0.88}}, "run_times": ["r²SCAN ground state, with core levels and field gradients, in VASP, 2 runs (174 to 175 atoms): 493 to 614 s each on 16 vCPUs (AMD EPYC, Intel Xeon).", "r²SCAN single point with a core hole, and its absorption at that density, in VASP, 2 runs (174 to 175 atoms): 1,444 to 2,364 s each on 16 vCPUs (AMD EPYC, Intel Xeon).", "r²SCAN single point with half a core hole, and its absorption at that density, in VASP, 2 runs (174 to 175 atoms): 2,010 to 2,333 s each on 16 vCPUs (AMD EPYC, Intel Xeon).", "LAK single point with a core hole, and its absorption at that density, in VASP, 2 runs (174 to 175 atoms): 1,866 to 2,110 s each on 16 vCPUs (AMD EPYC).", "LAK ground state, with core levels and field gradients, in VASP, 2 runs (174 to 175 atoms): 630 to 748 s each on 16 vCPUs (AMD EPYC)."]}